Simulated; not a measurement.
{"formula": "SrIr2Sb2", "space_group": "P4/nmm", "property": "magnetic ground state among collinear orders", "method": {"name": "r²SCAN", "program": "dft", "known_error": "On metals with no moment on V to Ni or in an f shell in our tests, it told rightly whether a magnet has a net moment or is an antiferromagnet in 4 of 7, gave moments to 7 of 18 that have no magnetic order, and made weak magnets' moments several times too large. Its competing phases and elements may have used any of our builds. Put on one zero, their energies agreed within 0.13 meV per atom in nine of ten, but about one magnetic run in fifty ended in another state."}, "notes": ["The moments are spins alone, and a site's is that within a sphere whose radius is about 0.4 of its atom's shortest bond.", "A label such as Ir1 counts that element's sites, in the structure's order.", "The values with spin–orbit coupling rest on a further run, with no atom moved and the spins started along c. All the others leave it out.", "The polarisation is averaged over about 0.1 eV."], "caution": "Some of these results are doubtful; see the notes after them.", "values": {"magnetic_order": "ferromagnetic", "kind_of_order_is_decided_in_this_method": false, "net_moment_μB_per_formula_unit": 0.27, "magnetisation_T": 0.028, "site_moments_μB": {"Ir1": 0.27}, "spin_polarisation_at_fermi_level_percent": 23, "with_spin_orbit": {"sizes_of_spin_moments_μB": {"Ir": {"from": 0.01, "to": 0.22}}, "net_spin_moment_μB_per_formula_unit": 0.21}, "without_it_on_the_same_k_points": {"sizes_of_spin_moments_μB": {"Ir": {"from": 0.01, "to": 0.26}}, "net_spin_moment_μB_per_formula_unit": 0.25}, "list_of_orders": [{"order": "spins opposed in none of the Ir1–Ir1 pairs at 3.24 Å and all at 10.56 Å", "energy_meV_per_magnetic_atom": -0.3}, {"order": "parallel spins", "energy_meV_per_magnetic_atom": 0}, {"order": "spins opposed in half of the Ir1–Ir1 pairs at 3.24 Å and all at 10.56 Å (0.2 μB on Ir)", "energy_meV_per_magnetic_atom": 10.5}, {"order": "spins opposed in half of the Ir1–Ir1 pairs at 3.24 Å and none at 10.56 Å (0.2 μB on Ir)", "energy_meV_per_magnetic_atom": 10.9}]}, "structure": {"origin_choice": 2, "cell": {"a": 4.57, "c": 10.599}, "sites": [["Sr", "2c", 0.25, 0.25, 0.2495], ["Ir", "2a", 0.75, 0.25, 0], ["Ir", "2c", 0.25, 0.25, 0.6224], ["Sb", "2b", 0.75, 0.25, 0.5], ["Sb", "2c", 0.25, 0.25, 0.8696]], "relaxed_in": "r²SCAN", "starting_structure": "a calculated one, made by putting other elements into a structure from the Materials Project or the Crystallography Open Database and relaxing it with the learned potential PET-OMat"}, "ground_state": {"method": "r²SCAN", "program": "dft", "energy_above_hull_meV_per_atom": 24}, "notes_on_the_results": {"notes": ["By their coarse meshes of k-points, the list's energies can be several meV off.", "The magnetic order is undecided, since the lowest states are too close to rank with confidence. The values are for one of them. DFT often gives a metal weak moments that the real one lacks, so this one's may not be real.", "This is the lowest state found from nine collinear starts. The list's distances and energies, per magnetic atom, are from rougher runs with fewer k-points, on the structure relaxed from parallel spins. With the two compared states relaxed and with the full k-points, the best other state lies 0.5 meV per magnetic atom higher. The list leaves out the state without moments, which lies at +16.1. The atoms that count as magnetic here are half of the Ir."]}}